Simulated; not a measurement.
{"formula": "CaPt3Si2", "space_group": "C2/m", "property": "electric field gradients and quadrupole couplings", "method": {"name": "r²SCAN", "program": "dft", "known_error": "These runs use's own PAW data, which differ from the ground state's."}, "notes": ["The gradients are for atoms at rest. Vzz is the tensor's principal value of largest size. A coupling is the size of eQVzz/h, for the isotope's tabulated quadrupole moment Q (Stone, IAEA, INDC(NDS)-0833, 2021). A site's number counts its element's sites in the structure's order.", "Spin–orbit coupling is left out, which can move the gradients at and beside Pt. In our tests it moved some heavy elements' by next to nothing, and Bi's in Bi₂Se₃ by over half."], "caution": "Some of these results are doubtful; see the notes after them.", "structure": {"cell": {"a": 14.578, "b": 4.072, "c": 7.647, "beta": 113.18}, "sites": [["Ca", "4i", 0.16, 0, 0.0786], ["Pt", "4i", 0.0269, 0, 0.3337], ["Pt", "4i", 0.3222, 0, 0.5806], ["Pt", "4i", 0.3814, 0, 0.2682], ["Si", "4i", 0.1714, 0, 0.6367], ["Si", "4i", 0.4846, 0, 0.8372]], "relaxed_in": "r²SCAN", "starting_structure": "a calculated one from the Alexandria database"}, "values": {"sites": {"Ca": {"Vzz_1e21_V_per_m2": 1.17, "asymmetry": 1.0, "isotope": "43Ca", "quadrupole_coupling_size_MHz": 1.16, "highest_NQR_line_MHz": 0.222}, "Pt1": {"Vzz_1e21_V_per_m2": 7.62, "asymmetry": 0.51, "Vzz_axis": "towards a neighbouring Si"}, "Pt2": {"Vzz_1e21_V_per_m2": 2.58, "asymmetry": 0.95, "Vzz_axis": "along b"}, "Pt3": {"Vzz_1e21_V_per_m2": 14.4, "asymmetry": 0.47, "Vzz_axis": "at 85° to its shortest bond (to Si)"}, "Si1": {"Vzz_1e21_V_per_m2": 2.6, "asymmetry": 0.77}, "Si2": {"Vzz_1e21_V_per_m2": -1.37, "asymmetry": 0.31}}}, "ground_state": {"method": "r²SCAN", "program": "dft", "energy_above_hull_meV_per_atom": 36, "magnetic_order": "none"}, "notes_on_the_results": {"notes": ["By Löwdin's projections in the DFT code, Pt1's d orbitals hold 9.02 electrons, and dxy + dx²−y² − (dxz + dyz)/2 − dz² is +0.09, with z along the axis of Vzz; Pt2's d orbitals hold 9.00 electrons, and dxy + dx²−y² − (dxz + dyz)/2 − dz² is −0.04, with z along the axis of Vzz; Pt3's d orbitals hold 9.02 electrons, and dxy + dx²−y² − (dxz + dyz)/2 − dz² is −0.26, with z along the axis of Vzz. These counts move charge from anions to cations, so they compare only between sites with like neighbours, and to about 0.03 electron. A positive imbalance makes Vzz more positive, but uneven p orbitals, which aren't counted, often outweigh it.", "The gradient at Pt1, Pt2 and Pt3 is what is left of large parts that cancel.", "At Ca, Si1 and Si2, a coarser mesh of k-points may change the gradient by up to a quarter, or by 0.04 × 10²¹ V/m² where it is small.", "We haven't compared a gradient at Pt1, Pt2 and Pt3 with measurement, so the known error doesn't cover it.", "Where the asymmetry is near 1, Vzz's sign and axis say little.", "The remaining notes are on the crystal's structure and ground state.", "Another structure of this formula, one built by analogy with a form of YPt₃Si₂, in space group C2/m too but with its atoms arranged differently, lies 36 meV per atom below the crystal."]}, "run_times": {"this_property": ["r²SCAN single point with electric field gradients (12 atoms, 960 k-points): 3.3 min on 4 vCPUs (Intel Xeon).", "r²SCAN single point with electric field gradients on a coarser k-mesh as a check (12 atoms, 480 k-points): 38 s on 4 vCPUs (Intel Xeon).", "r²SCAN single point (12 atoms, 480 k-points): 25 s on 16 vCPUs (Intel Xeon).", "Together these used 22 vCPU-minutes."]}}